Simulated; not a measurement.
{"material": "monolayer h-BN on Os(0001)", "family": "monolayer boron nitride on conductors", "design": {"channel": "h-BN", "contact": "Os", "face": null}, "system": "monolayer h-BN on Os(0001)", "channel": "h-BN", "contact": "Os", "contact_structure": "hcp", "contact_face": "(0001)", "method": "One unstrained sheet on a slab of the contact, relaxed in r²SCAN+rVV10 by our DFT code, with 0.1 eV of Gaussian smearing, from a structure that the learned potential PET-MAD had chosen and relaxed. The free sheet's HSE06 band edges, with spin–orbit shifts from r²SCAN in VASP, are placed by the electrostatic potential at the sheet's innermost atoms. The values are the cells' weighted mean.", "check_against_measurements": {"summary": "Against published spectra on nine clean conductors (graphite, and faces of Cu, Ni, Pt, Ir, Rh and Ru, such as those of Fernandez et al.), the hole barriers were all too low, by 0.49 eV on average. The change from one contact to another was 0.40 eV off (root mean square), against 0.93 for predicting no change, or 0.39 against 0.52 without Ni. Rh counts at the upper of its two bands, and Ru at an upper band that was read by eye from a figure of Brugger et al. (2008). With the value that they state, the change is 1.14 eV off, against 1.44. A tenth measured contact gave no result. The other properties, the metallic compounds and the layered conductors but graphite weren't compared. These figures are from single relaxations, with no second start close to the contact.", "properties": {"hole barrier": {"bar": "missed, with an error in a change of 1.14 eV if Ru counts at its source's own value, against a bar of 0.40 and 1.44 for predicting no change, though the least resolved change rests on the 0.40 eV that its upper band gives", "least_change_taken_as_resolved": "0.4 eV"}}}, "known_limit": "A grown sheet's large moiré, with its tightly and loosely bound regions, isn't represented. Free h-BN's calculated conduction edge lies at Γ and near the vacuum level, so it is probably a diffuse state outside the sheet, which a contact would move. It was shifted rigidly all the same. The barrier to the sheet's own band at K is about 0.5 eV higher.", "limits": "This is an ideal, clean and static contact to an undoped sheet, unlike a metal that is evaporated straight onto one. The free sheet's edges are moved rigidly, which leaves out the contact's screening of the gap and the mixing of their states. Barriers read from transistors can be far lower. Only pure Fe, Co and Ni have spin, and no charge density wave is looked for, though a contact's free top layer can relax into one. The sheet can shift one thin slab's work function by up to about 0.3 eV.", "definitions": "The electron barrier is the sheet's conduction edge less the Fermi level, and the hole barrier the Fermi level less its valence edge. The spacing is between the two facing planes of atoms. The work of separation parts the two without letting either relax.", "free_sheet": {"structure": "honeycomb", "lattice_A": [2.499, 2.499], "ionisation_energy_eV": 6.576, "electron_affinity_eV": 0.955}, "values": {"electron_barrier_eV": 3.515, "hole_barrier_eV": 2.106, "work_function_of_slab_underside_eV": 5.443, "vacuum_level_change_on_adding_sheet_eV": -0.862, "rigid_work_of_separation_J_per_m2": 0.426, "spacing_between_outer_planes_A": 3.559}, "cells": [{"contact_thickness": "5 planes", "contact_strains": [-0.0027, -0.0027], "area_A2": 102.79, "weight": 0.5, "values": {"electron_barrier_eV": 3.462, "hole_barrier_eV": 2.158, "work_function_of_slab_underside_eV": 5.407, "vacuum_level_change_on_adding_sheet_eV": -0.877, "rigid_work_of_separation_J_per_m2": 0.429, "spacing_between_outer_planes_A": 3.545}, "largest_force_eV_per_A": 0.018, "structure_from_learned_potential": {"cell_A": [[-1.25, -10.823, 0.0], [8.748, -6.494, 0.0], [0.0, 0.0, 26.191]], "symbols": ["B", "N", "B", "N", "B", "N", "B", "N", "B", "N", "B", "N", "B", "N", "B", "N", "B", "N", "B", "N", "B", "N", "B", "N", "B", "N", "B", "N", "B", "N", "B", "N", "B", "N", "B", "N", "B", "N", "Os", "Os", "Os", "Os", "Os", "Os", "Os", "Os", "Os", "Os", "Os", "Os", "Os", "Os", "Os", "Os", "Os", "Os", "Os", "Os", "Os", "Os", "Os", "Os", "Os", "Os", "Os", "Os", "Os", "Os", "Os", "Os", "Os", "Os", "Os", "Os", "Os", "Os", "Os", "Os", "Os", "Os", "Os", "Os", "Os", "Os", "Os", "Os", "Os", "Os", "Os", "Os", "Os", "Os", "Os", "Os", "Os", "Os", "Os", "Os", "Os", "Os", "Os", "Os", "Os", "Os", "Os", "Os", "Os", "Os", "Os", "Os", "Os", "Os", "Os", "Os", "Os", "Os", "Os", "Os"], "positions_A": [[1.503, -21.834, 19.173], [1.504, -20.391, 19.19], [0.255, -19.67, 19.171], [0.254, -18.226, 19.17], [-0.996, -17.505, 19.166], [-0.997, -16.062, 19.184], [5.253, -23.998, 19.175], [5.253, -22.556, 19.188], [4.003, -21.834, 19.176], [4.004, -20.392, 19.187], [2.754, -19.67, 19.182], [2.753, -18.226, 19.189], [1.504, -17.504, 19.174], [1.504, -16.061, 19.189], [0.253, -15.34, 19.18], [0.254, -13.897, 19.19], [-0.995, -13.175, 19.175], [-0.996, -11.732, 19.183], [6.502, -21.834, 19.176], [6.503, -20.39, 19.179], [5.253, -19.67, 19.167], [5.252, -18.226, 19.166], [4.002, -17.505, 19.171], [4.003, -16.062, 19.188], [2.754, -15.341, 19.174], [2.754, -13.897, 19.17], [1.503, -13.176, 19.17], [1.503, -11.733, 19.181], [0.254, -11.011, 19.175], [0.255, -9.568, 19.184], [-0.996, -8.848, 19.175], [-0.995, -7.404, 19.176], [6.502, -17.504, 19.17], [6.502, -16.061, 19.191], [5.253, -15.34, 19.181], [5.253, -13.896, 19.185], [4.004, -13.175, 19.167], [4.002, -11.732, 19.177], [5.622, -12.992, 15.561], [3.438, -11.367, 15.562], [1.248, -9.744, 15.56], [-0.939, -8.118, 15.561], [5.934, -10.284, 15.561], [3.746, -8.66, 15.56], [1.56, -7.038, 15.562], [-0.624, -5.414, 15.561], [6.248, -7.578, 15.562], [4.061, -5.955, 15.559], [1.876, -4.33, 15.56], [-0.314, -2.71, 15.561], [6.561, -4.875, 15.56], [4.373, -3.25, 15.562], [2.186, -1.626, 15.561], [-0.001, -0.003, 15.56], [4.999, -11.544, 13.462], [2.812, -9.921, 13.462], [0.625, -8.298, 13.462], [7.186, -13.168, 13.462], [5.311, -8.839, 13.462], [3.124, -7.215, 13.462], [0.937, -5.592, 13.462], [7.498, -10.462, 13.462], [5.624, -6.133, 13.462], [3.437, -4.51, 13.462], [1.25, -2.886, 13.462], [7.811, -7.756, 13.462], [4.686, -14.25, 13.462], [2.499, -12.627, 13.462], [0.312, -11.003, 13.462], [6.873, -15.874, 13.462], [5.624, -12.987, 11.28], [3.437, -11.364, 11.28], [1.25, -9.74, 11.28], [-0.937, -8.117, 11.28], [5.936, -10.282, 11.28], [3.749, -8.658, 11.28], [1.562, -7.035, 11.28], [-0.625, -5.411, 11.28], [6.249, -7.576, 11.28], [4.062, -5.953, 11.28], [1.875, -4.329, 11.28], [-0.312, -2.706, 11.28], [6.561, -4.87, 11.28], [4.374, -3.247, 11.28], [2.187, -1.623, 11.28], [0.0, 0.0, 11.28], [4.999, -11.544, 9.092], [2.812, -9.921, 9.092], [0.625, -8.298, 9.092], [7.186, -13.168, 9.092], [5.311, -8.839, 9.092], [3.124, -7.215, 9.092], [0.937, -5.592, 9.092], [7.498, -10.462, 9.092], [5.624, -6.133, 9.092], [3.437, -4.51, 9.092], [1.25, -2.886, 9.092], [7.811, -7.756, 9.092], [4.686, -14.25, 9.092], [2.499, -12.627, 9.092], [0.312, -11.003, 9.092], [6.873, -15.874, 9.092], [5.624, -12.987, 7.0], [3.437, -11.364, 7.0], [1.25, -9.74, 7.0], [-0.937, -8.117, 7.0], [5.936, -10.282, 7.0], [3.749, -8.658, 7.0], [1.562, -7.035, 7.0], [-0.625, -5.411, 7.0], [6.249, -7.576, 7.0], [4.062, -5.953, 7.0], [1.875, -4.329, 7.0], [-0.312, -2.706, 7.0], [6.561, -4.87, 7.0], [4.374, -3.247, 7.0], [2.187, -1.623, 7.0], [0.0, 0.0, 7.0]]}, "structure_after_dft": {"cell_A": [[-1.25, -10.823, 0.0], [8.748, -6.494, 0.0], [0.0, 0.0, 26.191]], "symbols": ["B", "N", "B", "N", "B", "N", "B", "N", "B", "N", "B", "N", "B", "N", "B", "N", "B", "N", "B", "N", "B", "N", "B", "N", "B", "N", "B", "N", "B", "N", "B", "N", "B", "N", "B", "N", "B", "N", "Os", "Os", "Os", "Os", "Os", "Os", "Os", "Os", "Os", "Os", "Os", "Os", "Os", "Os", "Os", "Os", "Os", "Os", "Os", "Os", "Os", "Os", "Os", "Os", "Os", "Os", "Os", "Os", "Os", "Os", "Os", "Os", "Os", "Os", "Os", "Os", "Os", "Os", "Os", "Os", "Os", "Os", "Os", "Os", "Os", "Os", "Os", "Os", "Os", "Os", "Os", "Os", "Os", "Os", "Os", "Os", "Os", "Os", "Os", "Os", "Os", "Os", "Os", "Os", "Os", "Os", "Os", "Os", "Os", "Os", "Os", "Os", "Os", "Os", "Os", "Os", "Os", "Os", "Os", "Os"], "positions_A": [[1.502, -21.834, 19.098], [1.504, -20.391, 19.117], [0.255, -19.67, 19.096], [0.254, -18.226, 19.085], [-0.996, -17.506, 19.088], [-0.997, -16.063, 19.106], [5.253, -23.999, 19.103], [5.253, -22.556, 19.118], [4.003, -21.835, 19.102], [4.004, -20.393, 19.109], [2.754, -19.671, 19.106], [2.753, -18.228, 19.114], [1.505, -17.505, 19.098], [1.504, -16.062, 19.114], [0.254, -15.341, 19.106], [0.254, -13.899, 19.117], [-0.994, -13.176, 19.1], [-0.996, -11.732, 19.105], [6.502, -21.835, 19.103], [6.504, -20.391, 19.1], [5.253, -19.671, 19.088], [5.252, -18.228, 19.081], [4.002, -17.506, 19.096], [4.003, -16.063, 19.114], [2.754, -15.342, 19.098], [2.755, -13.899, 19.086], [1.504, -13.178, 19.094], [1.503, -11.735, 19.104], [0.254, -11.012, 19.101], [0.256, -9.569, 19.108], [-0.996, -8.849, 19.1], [-0.996, -7.406, 19.098], [6.502, -17.505, 19.092], [6.502, -16.063, 19.114], [5.253, -15.341, 19.105], [5.254, -13.897, 19.108], [4.004, -13.176, 19.088], [4.002, -11.732, 19.096], [5.623, -12.991, 15.555], [3.44, -11.364, 15.557], [1.25, -9.74, 15.555], [-0.939, -8.114, 15.557], [5.934, -10.279, 15.555], [3.748, -8.659, 15.554], [1.562, -7.038, 15.56], [-0.621, -5.411, 15.556], [6.251, -7.574, 15.56], [4.062, -5.953, 15.554], [1.874, -4.328, 15.554], [-0.314, -2.709, 15.557], [6.563, -4.87, 15.554], [4.372, -3.246, 15.559], [2.188, -1.623, 15.556], [-0.0, -0.001, 15.555], [4.999, -11.544, 13.488], [2.812, -9.921, 13.488], [0.625, -8.298, 13.488], [7.186, -13.168, 13.488], [5.311, -8.839, 13.488], [3.124, -7.215, 13.488], [0.937, -5.592, 13.488], [7.498, -10.462, 13.488], [5.624, -6.133, 13.488], [3.437, -4.51, 13.488], [1.25, -2.886, 13.488], [7.811, -7.756, 13.488], [4.686, -14.25, 13.488], [2.499, -12.627, 13.488], [0.312, -11.003, 13.488], [6.873, -15.874, 13.488], [5.624, -12.987, 11.304], [3.437, -11.364, 11.304], [1.25, -9.74, 11.304], [-0.937, -8.117, 11.304], [5.936, -10.282, 11.304], [3.749, -8.658, 11.304], [1.562, -7.035, 11.304], [-0.625, -5.411, 11.304], [6.249, -7.576, 11.304], [4.062, -5.953, 11.304], [1.875, -4.329, 11.304], [-0.312, -2.706, 11.304], [6.561, -4.87, 11.304], [4.374, -3.247, 11.304], [2.187, -1.623, 11.304], [0.0, 0.0, 11.304], [4.999, -11.544, 9.119], [2.812, -9.921, 9.119], [0.625, -8.298, 9.119], [7.186, -13.168, 9.119], [5.311, -8.839, 9.119], [3.124, -7.215, 9.119], [0.937, -5.592, 9.119], [7.498, -10.462, 9.119], [5.624, -6.133, 9.119], [3.437, -4.51, 9.119], [1.25, -2.886, 9.119], [7.811, -7.756, 9.119], [4.686, -14.25, 9.119], [2.499, -12.627, 9.119], [0.312, -11.003, 9.119], [6.873, -15.874, 9.119], [5.624, -12.987, 7.052], [3.437, -11.364, 7.052], [1.25, -9.74, 7.052], [-0.937, -8.117, 7.052], [5.936, -10.282, 7.052], [3.749, -8.658, 7.052], [1.562, -7.035, 7.052], [-0.625, -5.411, 7.052], [6.249, -7.576, 7.052], [4.062, -5.953, 7.052], [1.875, -4.329, 7.052], [-0.312, -2.706, 7.052], [6.561, -4.87, 7.052], [4.374, -3.247, 7.052], [2.187, -1.623, 7.052], [0.0, 0.0, 7.052]]}}, {"contact_thickness": "6 planes", "contact_strains": [-0.0027, -0.0027], "area_A2": 102.79, "weight": 0.5, "values": {"electron_barrier_eV": 3.568, "hole_barrier_eV": 2.053, "work_function_of_slab_underside_eV": 5.479, "vacuum_level_change_on_adding_sheet_eV": -0.847, "rigid_work_of_separation_J_per_m2": 0.424, "spacing_between_outer_planes_A": 3.574}, "largest_force_eV_per_A": 0.032, "structure_from_learned_potential": {"cell_A": [[-1.25, -10.823, 0.0], [8.748, -6.494, 0.0], [0.0, 0.0, 28.365]], "symbols": ["B", "N", "B", "N", "B", "N", "B", "N", "B", "N", "B", "N", "B", "N", "B", "N", "B", "N", "B", "N", "B", "N", "B", "N", "B", "N", "B", "N", "B", "N", "B", "N", "B", "N", "B", "N", "B", "N", "Os", "Os", "Os", "Os", "Os", "Os", "Os", "Os", "Os", "Os", "Os", "Os", "Os", "Os", "Os", "Os", "Os", "Os", "Os", "Os", "Os", "Os", "Os", "Os", "Os", "Os", "Os", "Os", "Os", "Os", "Os", "Os", "Os", "Os", "Os", "Os", "Os", "Os", "Os", "Os", "Os", "Os", "Os", "Os", "Os", "Os", "Os", "Os", "Os", "Os", "Os", "Os", "Os", "Os", "Os", "Os", "Os", "Os", "Os", "Os", "Os", "Os", "Os", "Os", "Os", "Os", "Os", "Os", "Os", "Os", "Os", "Os", "Os", "Os", "Os", "Os", "Os", "Os", "Os", "Os", "Os", "Os", "Os", "Os", "Os", "Os", "Os", "Os", "Os", "Os", "Os", "Os", "Os", "Os", "Os", "Os"], "positions_A": [[1.501, -21.834, 21.347], [1.502, -20.391, 21.364], [0.253, -19.67, 21.345], [0.252, -18.226, 21.345], [-0.998, -17.505, 21.341], [-0.998, -16.062, 21.358], [5.251, -23.999, 21.349], [5.251, -22.556, 21.363], [4.002, -21.835, 21.35], [4.002, -20.392, 21.361], [2.752, -19.67, 21.356], [2.751, -18.227, 21.363], [1.502, -17.505, 21.348], [1.502, -16.061, 21.363], [0.251, -15.341, 21.354], [0.252, -13.898, 21.365], [-0.997, -13.175, 21.349], [-0.998, -11.732, 21.357], [6.5, -21.834, 21.35], [6.501, -20.391, 21.353], [5.251, -19.67, 21.341], [5.251, -18.226, 21.34], [4.0, -17.505, 21.345], [4.002, -16.062, 21.362], [2.752, -15.341, 21.348], [2.752, -13.897, 21.344], [1.501, -13.177, 21.344], [1.501, -11.733, 21.355], [0.252, -11.012, 21.349], [0.253, -9.569, 21.358], [-0.997, -8.848, 21.349], [-0.997, -7.404, 21.35], [6.5, -17.504, 21.344], [6.5, -16.061, 21.365], [5.251, -15.34, 21.355], [5.251, -13.896, 21.359], [4.002, -13.175, 21.341], [4.001, -11.732, 21.35], [5.622, -12.992, 17.73], [3.438, -11.367, 17.732], [1.248, -9.744, 17.73], [-0.94, -8.118, 17.731], [5.933, -10.284, 17.73], [3.746, -8.66, 17.731], [1.56, -7.038, 17.732], [-0.624, -5.414, 17.731], [6.248, -7.579, 17.732], [4.061, -5.956, 17.729], [1.875, -4.33, 17.73], [-0.315, -2.71, 17.731], [6.561, -4.875, 17.73], [4.372, -3.25, 17.732], [2.186, -1.626, 17.731], [-0.001, -0.003, 17.73], [4.999, -11.544, 15.632], [2.812, -9.921, 15.632], [0.625, -8.298, 15.632], [7.186, -13.168, 15.632], [5.311, -8.839, 15.632], [3.124, -7.215, 15.632], [0.937, -5.592, 15.632], [7.498, -10.462, 15.632], [5.624, -6.133, 15.632], [3.437, -4.51, 15.632], [1.25, -2.886, 15.632], [7.811, -7.756, 15.632], [4.686, -14.25, 15.632], [2.499, -12.627, 15.632], [0.312, -11.003, 15.632], [6.873, -15.874, 15.632], [5.624, -12.987, 13.447], [3.437, -11.364, 13.447], [1.25, -9.74, 13.447], [-0.937, -8.117, 13.447], [5.936, -10.282, 13.447], [3.749, -8.658, 13.447], [1.562, -7.035, 13.447], [-0.625, -5.411, 13.447], [6.249, -7.576, 13.447], [4.062, -5.953, 13.447], [1.875, -4.329, 13.447], [-0.312, -2.706, 13.447], [6.561, -4.87, 13.447], [4.374, -3.247, 13.447], [2.187, -1.623, 13.447], [0.0, 0.0, 13.447], [4.999, -11.544, 11.283], [2.812, -9.921, 11.283], [0.625, -8.298, 11.283], [7.186, -13.168, 11.283], [5.311, -8.839, 11.283], [3.124, -7.215, 11.283], [0.937, -5.592, 11.283], [7.498, -10.462, 11.283], [5.624, -6.133, 11.283], [3.437, -4.51, 11.283], [1.25, -2.886, 11.283], [7.811, -7.756, 11.283], [4.686, -14.25, 11.283], [2.499, -12.627, 11.283], [0.312, -11.003, 11.283], [6.873, -15.874, 11.283], [5.624, -12.987, 9.092], [3.437, -11.364, 9.092], [1.25, -9.74, 9.092], [-0.937, -8.117, 9.092], [5.936, -10.282, 9.092], [3.749, -8.658, 9.092], [1.562, -7.035, 9.092], [-0.625, -5.411, 9.092], [6.249, -7.576, 9.092], [4.062, -5.953, 9.092], [1.875, -4.329, 9.092], [-0.312, -2.706, 9.092], [6.561, -4.87, 9.092], [4.374, -3.247, 9.092], [2.187, -1.623, 9.092], [0.0, 0.0, 9.092], [4.999, -11.544, 7.0], [2.812, -9.921, 7.0], [0.625, -8.298, 7.0], [7.186, -13.168, 7.0], [5.311, -8.839, 7.0], [3.124, -7.215, 7.0], [0.937, -5.592, 7.0], [7.498, -10.462, 7.0], [5.624, -6.133, 7.0], [3.437, -4.51, 7.0], [1.25, -2.886, 7.0], [7.811, -7.756, 7.0], [4.686, -14.25, 7.0], [2.499, -12.627, 7.0], [0.312, -11.003, 7.0], [6.873, -15.874, 7.0]]}, "structure_after_dft": {"cell_A": [[-1.25, -10.823, 0.0], [8.748, -6.494, 0.0], [0.0, 0.0, 28.365]], "symbols": ["B", "N", "B", "N", "B", "N", "B", "N", "B", "N", "B", "N", "B", "N", "B", "N", "B", "N", "B", "N", "B", "N", "B", "N", "B", "N", "B", "N", "B", "N", "B", "N", "B", "N", "B", "N", "B", "N", "Os", "Os", "Os", "Os", "Os", "Os", "Os", "Os", "Os", "Os", "Os", "Os", "Os", "Os", "Os", "Os", "Os", "Os", "Os", "Os", "Os", "Os", "Os", "Os", "Os", "Os", "Os", "Os", "Os", "Os", "Os", "Os", "Os", "Os", "Os", "Os", "Os", "Os", "Os", "Os", "Os", "Os", "Os", "Os", "Os", "Os", "Os", "Os", "Os", "Os", "Os", "Os", "Os", "Os", "Os", "Os", "Os", "Os", "Os", "Os", "Os", "Os", "Os", "Os", "Os", "Os", "Os", "Os", "Os", "Os", "Os", "Os", "Os", "Os", "Os", "Os", "Os", "Os", "Os", "Os", "Os", "Os", "Os", "Os", "Os", "Os", "Os", "Os", "Os", "Os", "Os", "Os", "Os", "Os", "Os", "Os"], "positions_A": [[1.502, -21.834, 21.282], [1.503, -20.391, 21.299], [0.254, -19.67, 21.28], [0.253, -18.226, 21.271], [-0.998, -17.505, 21.273], [-0.998, -16.063, 21.29], [5.252, -23.999, 21.286], [5.252, -22.556, 21.301], [4.002, -21.835, 21.286], [4.003, -20.393, 21.292], [2.753, -19.67, 21.289], [2.752, -18.227, 21.296], [1.503, -17.505, 21.282], [1.502, -16.062, 21.297], [0.252, -15.341, 21.289], [0.253, -13.898, 21.299], [-0.996, -13.176, 21.284], [-0.997, -11.732, 21.288], [6.501, -21.834, 21.287], [6.503, -20.391, 21.284], [5.252, -19.671, 21.273], [5.251, -18.228, 21.266], [4.001, -17.505, 21.28], [4.002, -16.063, 21.296], [2.753, -15.342, 21.283], [2.754, -13.898, 21.271], [1.502, -13.177, 21.279], [1.502, -11.735, 21.288], [0.253, -11.012, 21.284], [0.254, -9.569, 21.291], [-0.997, -8.848, 21.283], [-0.997, -7.406, 21.282], [6.501, -17.505, 21.276], [6.501, -16.063, 21.296], [5.252, -15.341, 21.287], [5.252, -13.897, 21.291], [4.003, -13.176, 21.273], [4.001, -11.732, 21.281], [5.623, -12.99, 17.711], [3.44, -11.365, 17.713], [1.25, -9.74, 17.71], [-0.938, -8.114, 17.712], [5.934, -10.28, 17.71], [3.748, -8.659, 17.71], [1.562, -7.038, 17.714], [-0.622, -5.411, 17.711], [6.251, -7.575, 17.715], [4.062, -5.953, 17.71], [1.875, -4.328, 17.71], [-0.314, -2.708, 17.712], [6.562, -4.871, 17.71], [4.372, -3.246, 17.714], [2.188, -1.623, 17.711], [-0.0, -0.001, 17.711], [4.999, -11.544, 15.634], [2.812, -9.921, 15.634], [0.625, -8.298, 15.634], [7.186, -13.168, 15.634], [5.311, -8.839, 15.634], [3.124, -7.215, 15.634], [0.937, -5.592, 15.634], [7.498, -10.462, 15.634], [5.624, -6.133, 15.634], [3.437, -4.51, 15.634], [1.25, -2.886, 15.634], [7.811, -7.756, 15.634], [4.686, -14.25, 15.634], [2.499, -12.627, 15.634], [0.312, -11.003, 15.634], [6.873, -15.874, 15.634], [5.624, -12.987, 13.484], [3.437, -11.364, 13.484], [1.25, -9.74, 13.484], [-0.937, -8.117, 13.484], [5.936, -10.282, 13.484], [3.749, -8.658, 13.484], [1.562, -7.035, 13.484], [-0.625, -5.411, 13.484], [6.249, -7.576, 13.484], [4.062, -5.953, 13.484], [1.875, -4.329, 13.484], [-0.312, -2.706, 13.484], [6.561, -4.87, 13.484], [4.374, -3.247, 13.484], [2.187, -1.623, 13.484], [0.0, 0.0, 13.484], [4.999, -11.544, 11.279], [2.812, -9.921, 11.279], [0.625, -8.298, 11.279], [7.186, -13.168, 11.279], [5.311, -8.839, 11.279], [3.124, -7.215, 11.279], [0.937, -5.592, 11.279], [7.498, -10.462, 11.279], [5.624, -6.133, 11.279], [3.437, -4.51, 11.279], [1.25, -2.886, 11.279], [7.811, -7.756, 11.279], [4.686, -14.25, 11.279], [2.499, -12.627, 11.279], [0.312, -11.003, 11.279], [6.873, -15.874, 11.279], [5.624, -12.987, 9.128], [3.437, -11.364, 9.128], [1.25, -9.74, 9.128], [-0.937, -8.117, 9.128], [5.936, -10.282, 9.128], [3.749, -8.658, 9.128], [1.562, -7.035, 9.128], [-0.625, -5.411, 9.128], [6.249, -7.576, 9.128], [4.062, -5.953, 9.128], [1.875, -4.329, 9.128], [-0.312, -2.706, 9.128], [6.561, -4.87, 9.128], [4.374, -3.247, 9.128], [2.187, -1.623, 9.128], [0.0, 0.0, 9.128], [4.999, -11.544, 7.052], [2.812, -9.921, 7.052], [0.625, -8.298, 7.052], [7.186, -13.168, 7.052], [5.311, -8.839, 7.052], [3.124, -7.215, 7.052], [0.937, -5.592, 7.052], [7.498, -10.462, 7.052], [5.624, -6.133, 7.052], [3.437, -4.51, 7.052], [1.25, -2.886, 7.052], [7.811, -7.756, 7.052], [4.686, -14.25, 7.052], [2.499, -12.627, 7.052], [0.312, -11.003, 7.052], [6.873, -15.874, 7.052]]}}], "notes_on_the_results": {"notes": ["in the first cell, a second start, pressed to 2.2 Å from the contact, found no lower minimum close to it", "in the second cell, a second start, pressed to 2.2 Å from the contact, found no lower minimum close to it"]}, "run_times": ["starting structure from the learned potential PET-MAD, 2 runs (118 to 134 atoms): 71 to 77 s each on 16 vCPUs (AMD EPYC).", "r²SCAN+rVV10 relaxation in our DFT code, 4 runs (118 to 134 atoms): 211 to 1,396 s each on 60 vCPUs (AMD EPYC).", "r²SCAN+rVV10 single point in our DFT code, 2 runs (118 to 134 atoms): 164 to 293 s each on 60 vCPUs (AMD EPYC, Intel Xeon).", "r²SCAN+rVV10 single points on the whole and its two parts in our DFT code, 2 runs (118 to 134 atoms): 154 to 216 s each on 60 vCPUs (AMD EPYC, Intel Xeon)."]}